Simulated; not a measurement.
{"formula": "Rb3SiF7", "space_group": "P4/mbm", "property": "electronic permittivity and Born charges", "method": {"name": "HSE06 perturbation theory, with the ions held, on the structure from r²SCAN", "program": "dft", "known_error": "In our tests of HSE06 on 19 crystals without moments, the electronic permittivity was typically 2% from the measured one, and at worst 35% too low."}, "notes": ["The indices and the reflectance, at normal incidence, hold well below the gap and above the vibrations, and the polarisability is by Clausius and Mossotti's relation. A single permittivity is a mean over directions, and the single index and the reflectance follow from the mean electronic permittivity. The principal indices are listed lowest first, and the birefringence is their spread.", "Tensors have x along a and y in the plane of a and b, and a Born tensor is that of the atom at its site's listed position, with a row for each direction of the field. An element's sites are numbered in the structure's order.", "The structure's stability wasn't tested in HSE06.", "The remaining notes are on the crystal's structure and ground state.", "The gap of a halide in r²SCAN is typically 25 to 35% too narrow, by our tests."], "structure": {"cell": {"a": 7.882, "c": 5.816}, "sites": [["Rb", "2a", 0, 0, 0], ["Rb", "4h", 0.1926, 0.6926, 0.5], ["Si", "2d", 0, 0.5, 0], ["F", "2b", 0, 0, 0.5], ["F", "4g", 0.1519, 0.6519, 0], ["F", "8k", 0.3929, 0.8929, 0.2076]], "relaxed_in": "r²SCAN", "starting_structure": "a measured one from the Crystallography Open Database"}, "values": {"electronic_permittivity": 1.97, "refractive_index": 1.4, "principal_refractive_indices": [1.402, 1.402, 1.409], "birefringence": 0.007, "reflectance_below_the_gap": 0.028, "electronic_polarisability_Å3_per_formula_unit": 10.6, "electronic_permittivity_tensor": [[1.97, 0, 0], [0, 1.97, 0], [0, 0, 1.99]], "born_charges_e": [{"site": "Rb1", "mean": 1.23, "tensor": [[1.23, 0.01, 0], [-0.01, 1.23, 0], [0, 0, 1.25]]}, {"site": "Rb2", "mean": 1.24, "tensor": [[1.23, 0.01, 0], [0.01, 1.23, 0], [0, 0, 1.26]]}, {"site": "Si", "mean": 3.45, "tensor": [[3.38, 0.03, 0], [0.03, 3.38, 0], [0, 0, 3.59]]}, {"site": "F1", "mean": -1.19, "tensor": [[-1.2, 0.01, 0], [-0.01, -1.2, 0], [0, 0, -1.18]]}, {"site": "F2", "mean": -0.99, "tensor": [[-1.04, -0.22, 0], [-0.22, -1.04, 0], [0, 0, -0.88]]}, {"site": "F3", "mean": -1.0, "tensor": [[-0.95, -0.13, 0.21], [-0.13, -0.95, 0.21], [0.22, 0.22, -1.11]]}]}, "ground_state": {"method": "r²SCAN", "program": "dft", "energy_above_hull_meV_per_atom": 0, "magnetic_order": "none"}, "run_times": {"this_property": ["HSE06 single point (22 atoms, 8 k-points): 10 s on 16 vCPUs (AMD EPYC).", "HSE06 DFPT permittivity and Born charges with their ground state (22 atoms, 8 k-points, further k-points of its own for the field's response): 40 s on 16 vCPUs (AMD EPYC).", "Together these used 13 vCPU-minutes."]}}